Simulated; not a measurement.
{"formula": "Sr2ScRhO5", "space_group": "Cmc2_1", "property": "band gap under pressure", "method": {"name": "r²SCAN, from cells of slightly less and more volume with the shape and atoms relaxed, at 0 K", "program": "dft", "known_error": "In our tests of r²SCAN on nine mostly stiff crystals without moments, the gap's dE/d ln V was on average 1.0 eV from the measured one and its dE/dP 7 meV per GPa, though a soft crystal's error per GPa can be many times that."}, "notes": ["The remaining notes are on the crystal's structure and ground state.", "In our tests on compounds of Rh, Ir, Pd, Pt or Au with oxygen or a halogen, the gap in r²SCAN was typically 30 to 50% narrower than HSE06's, which may itself be too wide."], "caution": "Some of these results are doubtful; see the notes after them.", "values": {"gap_slope_with_pressure_meV_per_GPa": 1.8, "gap_slope_with_log_volume_eV": -0.16, "least_direct_gap_slope_with_log_volume_eV": -0.01, "hydrostatic_bulk_modulus_GPa": 85.8}, "structure": {"cell": {"a": 3.411, "b": 13.345, "c": 10.604}, "sites": [["Sr", "4a", 0, 0.1055, 0], ["Sr", "4a", 0, 0.1411, 0.383], ["Sc", "4a", 0, 0.4627, 0.2158], ["Rh", "4a", 0, 0.2182, 0.6567], ["O", "4a", 0, 0.0645, 0.6255], ["O", "4a", 0, 0.2807, 0.0366], ["O", "4a", 0, 0.3063, 0.2752], ["O", "4a", 0, 0.3777, 0.6789], ["O", "4a", 0, 0.4989, 0.3938]], "relaxed_in": "r²SCAN", "starting_structure": "a calculated one from the Alexandria database"}, "ground_state": {"method": "r²SCAN", "program": "dft", "energy_above_hull_meV_per_atom": 117, "band_gap_eV": 1.36, "magnetic_order": "none"}, "notes_on_the_results": {"notes": ["With 2% less and more volume (steps of 0.02 in ln V), and the shape and atoms relaxed, the pressure changes by +1.82 and −1.61 GPa, which is a bulk modulus of 85.8 GPa. Each 1% of volume changes a by 0.13%, b by 0.04% and c by 0.84%.", "The r²SCAN gap changes by +4 meV when squeezed and by −2 meV when stretched, so dE/d ln V is −0.16 eV and dE/dP is 1.8 meV per GPa.", "The least direct gap changes by +1 meV when squeezed and by 0 meV when stretched, so its dE/d ln V is −0.01 eV and its dE/dP is 0.1 meV per GPa.", "A slope of under 1 eV in the volume is within the method's error, so even its sign is unsure."]}, "run_times": {"this_property": ["r²SCAN relaxation in a fixed cell, 6 runs (18 atoms, 180 k-points): from 22 s (2 steps) to 33 s (5 steps) on 16 vCPUs, summing to 2.9 min.", "r²SCAN single point with band energies, 3 runs (18 atoms, 81 k-points, bands at 33 k-points): 25 to 27 s each on 4 vCPUs (AMD EPYC), summing to 77 s.", "Together these used 51 vCPU-minutes."]}}